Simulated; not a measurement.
{"formula": "Au2S", "space_group": "Cmcm", "property": "elastic stiffness", "method": {"name": "r²SCAN, from the stresses under strains of about 1% with the atoms relaxed, at 0 K", "program": "dft", "known_error": "In our tests of r²SCAN on semiconductors and insulators without moments, the bulk modulus was typically 6% from the measured one (167 crystals), and the shear modulus 4%, mostly too high (57)."}, "notes": ["The constants are the independent ones, in Voigt's notation, with x along a and y in the plane of a and b.", "The first three moduli are a polycrystal's, as Hill's means of Reuss's and Voigt's bounds, and they give the sound speeds and the Debye temperature. The hydrostatic bulk modulus is a single crystal's, in the limit of zero pressure. The minimum conductivity is Cahill's estimate of what vibrations alone would carry in the same solid fully disordered, at high temperature, and isn't the crystal's.", "An elastically stable crystal can still have unstable vibrations.", "The values leave out spin–orbit coupling."], "caution": "Some of these results are doubtful; see the notes after them.", "structure": {"cell": {"a": 4.496, "b": 8.749, "c": 7.28}, "sites": [["Au", "4a", 0, 0, 0], ["Au", "4c", 0, 0.2606, 0.25], ["S", "4c", 0, 0.8361, 0.25]], "relaxed_in": "r²SCAN", "starting_structure": "a calculated one from the Alexandria database"}, "values": {"bulk_modulus_GPa": 64.8, "shear_modulus_GPa": 11.2, "young_modulus_GPa": 31.7, "poisson_ratio": 0.42, "elastically_stable": true, "elastic_constants_GPa": {"C11": 169, "C12": 48.4, "C13": 40.8, "C22": 72.8, "C23": 55.0, "C33": 77.6, "C44": 23.2, "C55": 1.8, "C66": 3.6}, "density_g_per_cm3": 9.88, "hydrostatic_bulk_modulus_GPa": 62.2, "bulk_modulus_bounds_GPa": [62.2, 67.5], "shear_modulus_bounds_GPa": [5.0, 17.4], "universal_anisotropy_index": 12, "bulk_over_shear_modulus": 5.8, "young_moduli_along_x_y_z_GPa": [136, 31.2, 35.9], "linear_compressibilities_along_x_y_z_per_TPa": [2.26, 7.31, 6.52], "longitudinal_sound_speed_km_per_s": 2.84, "transverse_sound_speed_km_per_s": 1.06, "mean_sound_speed_km_per_s": 1.21, "debye_temperature_K": 125, "minimum_lattice_thermal_conductivity_W_per_m_K": 0.33}, "measured": ["Measured on Au2S (cubic cuprite-type, Pn-3m): bulk modulus 16.4 GPa (powder, 300 K, diamond-anvil cell synchrotron XRD).", "Measured on Au2S (cubic, Pn-3m): density 11 g/cm³ (298 K)."], "ground_state": {"method": "r²SCAN", "program": "dft", "energy_above_hull_meV_per_atom": 78, "magnetic_order": "none"}, "notes_on_the_results": {"notes": ["The crystal is so anisotropic that its polycrystal's shear modulus, and what follows from that, is only a rough guide.", "The remaining notes are on the crystal's structure and ground state.", "The crystal lies 78 meV per atom above another structure of this formula, a measured one (COD 1510461) in space group Pn-3m.", "In r²SCAN, a gap as narrow as this crystal's is often half the real one, or less."]}, "run_times": {"this_property": ["r²SCAN relaxation in a fixed cell for the elastic constants, 7 runs (6 atoms, 400 k-points): from 4 s (1 step) to 14 s (3 steps) on 16 vCPUs, summing to 66 s."]}}